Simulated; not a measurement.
{"formula": "Pr(NO3)3·6H2O", "space_group": "P-1", "property": "electric field gradients and quadrupole couplings", "method": {"name": "r²SCAN+rVV10", "program": "our DFT code", "known_error": "In our tests on 74 crystals, 83 quadrupole couplings of various elements lay typically 10% from the measured ones, and within 25% four times in five, though small ones can be far off."}, "notes": ["The gradients are for atoms at rest. Vzz is the tensor's principal value of largest size. A coupling is the size of eQVzz/h, for the isotope's tabulated quadrupole moment Q (Stone, IAEA, INDC(NDS)-0833, 2021). A site's number counts its element's sites in the structure's order.", "Our tests had no ²H, and no ¹⁴N in a molecule. Where water or a CH₃, NH₃ or NH₄ group turns, a measured coupling is an average, and can be far smaller.", "Any hyperfine field from the 4f moments of Pr is left out.", "The remaining notes are on the crystal's structure and ground state.", "Pr is calculated as trivalent, with its 4f electrons held in the core, so their moment and levels are left out. Its PAW file is pslibrary's, regenerated with an added f projector that was set by agreement with VASP.", "Pr's filled 4f level can really lie above the anions' bands, and narrow the gap greatly.", "The gap in r²SCAN+rVV10 is usually too narrow, unless a real 4f level lies inside it."], "caution": "Some of these results are doubtful; see the notes after them.", "structure": {"cell": {"a": 6.558, "b": 8.987, "c": 11.583, "alpha": 69.11, "beta": 88.39, "gamma": 70.72}, "sites": [["N", "2i", 0.0629, 0.1636, 0.0065], ["N", "2i", 0.0712, 0.1656, 0.6739], ["N", "2i", 0.1818, 0.2671, 0.3154], ["H", "2i", 0.2044, 0.5348, 0.991], ["H", "2i", 0.2199, 0.5331, 0.4828], ["H", "2i", 0.2455, 0.8413, 0.4378], ["H", "2i", 0.2756, 0.834, 0.88], ["H", "2i", 0.3, 0.7533, 0.2129], ["H", "2i", 0.3652, 0.8957, 0.1121], ["H", "2i", 0.3945, 0.3595, 0.0281], ["H", "2i", 0.3856, 0.6784, 0.6332], ["H", "2i", 0.4105, 0.3585, 0.5429], ["H", "2i", 0.3973, 0.663, 0.7742], ["H", "2i", 0.4285, 0.8932, 0.4745], ["H", "2i", 0.4582, 0.871, 0.7981], ["Pr", "2i", 0.1948, 0.4031, 0.7742], ["O", "2i", 0.0024, 0.0727, 0.098], ["O", "2i", 0.0275, 0.0736, 0.6295], ["O", "2i", 0.0664, 0.6935, 0.0634], ["O", "2i", 0.0754, 0.6991, 0.3235], ["O", "2i", 0.0932, 0.3382, 0.3895], ["O", "2i", 0.1024, 0.3379, 0.203], ["O", "2i", 0.2545, 0.1164, 0.979], ["O", "2i", 0.2589, 0.1334, 0.7193], ["O", "2i", 0.2857, 0.4481, 0.9596], ["O", "2i", 0.2979, 0.4492, 0.5614], ["O", "2i", 0.3406, 0.1356, 0.3505], ["O", "2i", 0.3914, 0.6015, 0.7197], ["O", "2i", 0.3891, 0.7952, 0.4842], ["O", "2i", 0.4195, 0.7803, 0.8588], ["O", "2i", 0.4219, 0.7809, 0.1734]], "relaxed_in": "r²SCAN+rVV10", "starting_structure": "a measured one from the Crystallography Open Database"}, "values": {"sites": {"N1": {"Vzz_1e21_V_per_m2": -0.45, "asymmetry": 0.87, "Vzz_axis": "at 79° to its shortest bond (to O)", "isotope": "14N", "quadrupole_coupling_size_MHz": 0.223, "highest_NQR_line_MHz": 0.216}, "N2": {"Vzz_1e21_V_per_m2": 0.63, "asymmetry": 0.42, "Vzz_axis": "towards a neighbouring O", "isotope": "14N", "quadrupole_coupling_size_MHz": 0.31, "highest_NQR_line_MHz": 0.265}, "N3": {"Vzz_1e21_V_per_m2": 0.28, "asymmetry": 0.9, "Vzz_axis": "at 85° to its shortest bond (to O)", "isotope": "14N", "quadrupole_coupling_size_MHz": 0.138, "highest_NQR_line_MHz": 0.135}, "H1": {"Vzz_1e21_V_per_m2": 3.93, "asymmetry": 0.12, "isotope": "2H", "quadrupole_coupling_size_MHz": 0.271, "highest_NQR_line_MHz": 0.212}, "H2": {"Vzz_1e21_V_per_m2": 3.94, "asymmetry": 0.12, "isotope": "2H", "quadrupole_coupling_size_MHz": 0.272, "highest_NQR_line_MHz": 0.212}, "H3": {"Vzz_1e21_V_per_m2": 3.45, "asymmetry": 0.13, "isotope": "2H", "quadrupole_coupling_size_MHz": 0.238, "highest_NQR_line_MHz": 0.187}, "H4": {"Vzz_1e21_V_per_m2": 3.55, "asymmetry": 0.13, "isotope": "2H", "quadrupole_coupling_size_MHz": 0.245, "highest_NQR_line_MHz": 0.192}, "H5": {"Vzz_1e21_V_per_m2": 3.96, "asymmetry": 0.13, "isotope": "2H", "quadrupole_coupling_size_MHz": 0.274, "highest_NQR_line_MHz": 0.214}, "H6": {"Vzz_1e21_V_per_m2": 3.78, "asymmetry": 0.14, "isotope": "2H", "quadrupole_coupling_size_MHz": 0.261, "highest_NQR_line_MHz": 0.205}, "H7": {"Vzz_1e21_V_per_m2": 3.0, "asymmetry": 0.16, "isotope": "2H", "quadrupole_coupling_size_MHz": 0.207, "highest_NQR_line_MHz": 0.163}, "H8": {"Vzz_1e21_V_per_m2": 3.13, "asymmetry": 0.13, "isotope": "2H", "quadrupole_coupling_size_MHz": 0.216, "highest_NQR_line_MHz": 0.169}, "H9": {"Vzz_1e21_V_per_m2": 3.1, "asymmetry": 0.15, "isotope": "2H", "quadrupole_coupling_size_MHz": 0.215, "highest_NQR_line_MHz": 0.169}, "H10": {"Vzz_1e21_V_per_m2": 3.21, "asymmetry": 0.12, "isotope": "2H", "quadrupole_coupling_size_MHz": 0.222, "highest_NQR_line_MHz": 0.173}, "H11": {"Vzz_1e21_V_per_m2": 4.15, "asymmetry": 0.09, "isotope": "2H", "quadrupole_coupling_size_MHz": 0.287, "highest_NQR_line_MHz": 0.222}, "H12": {"Vzz_1e21_V_per_m2": 3.96, "asymmetry": 0.08, "isotope": "2H", "quadrupole_coupling_size_MHz": 0.274, "highest_NQR_line_MHz": 0.211}, "Pr": {"Vzz_1e21_V_per_m2": null}, "O1": {"Vzz_1e21_V_per_m2": 20.5, "asymmetry": 0.89, "isotope": "17O", "quadrupole_coupling_size_MHz": 12.7, "highest_NQR_line_MHz": 3.43}, "O2": {"Vzz_1e21_V_per_m2": 19.9, "asymmetry": 0.99, "isotope": "17O", "quadrupole_coupling_size_MHz": 12.3, "highest_NQR_line_MHz": 3.27}, "O3": {"Vzz_1e21_V_per_m2": 21.8, "asymmetry": 0.65, "isotope": "17O", "quadrupole_coupling_size_MHz": 13.5, "highest_NQR_line_MHz": 3.78}, "O4": {"Vzz_1e21_V_per_m2": 22.3, "asymmetry": 0.58, "isotope": "17O", "quadrupole_coupling_size_MHz": 13.8, "highest_NQR_line_MHz": 3.92}, "O5": {"Vzz_1e21_V_per_m2": 21.5, "asymmetry": 0.67, "isotope": "17O", "quadrupole_coupling_size_MHz": 13.3, "highest_NQR_line_MHz": 3.72}, "O6": {"Vzz_1e21_V_per_m2": 21.5, "asymmetry": 0.68, "isotope": "17O", "quadrupole_coupling_size_MHz": 13.3, "highest_NQR_line_MHz": 3.72}, "O7": {"Vzz_1e21_V_per_m2": 21.1, "asymmetry": 0.65, "isotope": "17O", "quadrupole_coupling_size_MHz": 13.1, "highest_NQR_line_MHz": 3.67}, "O8": {"Vzz_1e21_V_per_m2": 21.0, "asymmetry": 0.74, "isotope": "17O", "quadrupole_coupling_size_MHz": 13.0, "highest_NQR_line_MHz": 3.59}, "O9": {"Vzz_1e21_V_per_m2": -14.0, "asymmetry": 0.75, "isotope": "17O", "quadrupole_coupling_size_MHz": 8.65, "highest_NQR_line_MHz": 2.39}, "O10": {"Vzz_1e21_V_per_m2": -14.3, "asymmetry": 0.74, "isotope": "17O", "quadrupole_coupling_size_MHz": 8.84, "highest_NQR_line_MHz": 2.44}, "O11": {"Vzz_1e21_V_per_m2": 20.6, "asymmetry": 0.96, "isotope": "17O", "quadrupole_coupling_size_MHz": 12.7, "highest_NQR_line_MHz": 3.39}, "O12": {"Vzz_1e21_V_per_m2": -11.7, "asymmetry": 0.82, "isotope": "17O", "quadrupole_coupling_size_MHz": 7.23, "highest_NQR_line_MHz": 1.97}, "O13": {"Vzz_1e21_V_per_m2": -13.4, "asymmetry": 0.82, "isotope": "17O", "quadrupole_coupling_size_MHz": 8.28, "highest_NQR_line_MHz": 2.26}, "O14": {"Vzz_1e21_V_per_m2": -12.9, "asymmetry": 0.87, "isotope": "17O", "quadrupole_coupling_size_MHz": 8.01, "highest_NQR_line_MHz": 2.16}, "O15": {"Vzz_1e21_V_per_m2": -15.1, "asymmetry": 0.74, "isotope": "17O", "quadrupole_coupling_size_MHz": 9.35, "highest_NQR_line_MHz": 2.58}}}, "ground_state": {"method": "r²SCAN+rVV10", "program": "our DFT code", "energy_above_hull_meV_per_atom": 0, "magnetic_order_without_4f_moments": "none"}, "notes_on_the_results": {"notes": ["In 10²¹ V/m², Vzz comes out as −5.94 (asymmetry 0.47) at Pr. That isn't given as a value, since the 4f electrons are frozen as a round shell, which leaves out their own gradient.", "By Löwdin's projections, N1's p orbital along the axis of Vzz holds 1.15 electrons, and the two across it 0.99 each on average; N2's p orbital along the axis of Vzz holds 0.98 electrons, and the two across it 1.07 each on average; N3's p orbital along the axis of Vzz holds 0.98 electrons, and the two across it 1.07 each on average. These counts move charge from anions to cations, so they compare only between sites with like neighbours, and to about 0.03 electron. In our tests an imbalance of under 0.2 electron followed the gradient poorly.", "Where the asymmetry is near 1, Vzz's sign and axis say little."]}, "run_times": {"this_property": ["Our DFT code, r²SCAN+rVV10 single point with electric field gradients (62 atoms, 72 k-points): 56 s on 16 vCPUs (Intel Xeon).", "Our DFT code, r²SCAN+rVV10 single point (62 atoms, 72 k-points): 35 s on 16 vCPUs (AMD EPYC).", "Together these used 24 vCPU-minutes."]}}